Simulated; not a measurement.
{"formula": "Sr3Co(CN)3", "space_group": "P6_3/m", "property": "point defect", "of": {"defect": "C vacancy"}, "method": {"name": "HSE06 supercell at one k-point, with the atoms held where r²SCAN left them after a search in PBEsol, and corrected for its size", "program": "VASP 6.6.1, with our DFT code for the band gap and the permittivities, and pydefect 0.10.1 for the correction"}, "notes": ["Charges from +2 to −2 were calculated, in a supercell of 60 atoms whose images lie 10.2 Å apart. There, at one mean-value k-point, away from Γ, VASP relaxed ten defect structures with PBEsol, and then, with r²SCAN, the best at each charge that the defect held. A relaxation stops, often at its first step in the second functional, once it is predicted to gain under 4 meV more in the first or 8 meV in the second, and that gain is counted. One that runs out of steps may have up to 50 meV left. The size correction (after Kumagai and Oba) uses a static permittivity of 10.2 to 12.8 by axis.", "HSE06 may make the gap of a non-magnetic compound of Co far too wide, as it does pyrite's by over 1 eV, so levels may lie nearer one edge or both than is given.", "The remaining notes are on the crystal's structure and ground state.", "The gap in r²SCAN is typically 20 to 30% too narrow, by our tests."], "caution": "Some of these results are doubtful; see the notes after them.", "values": {"host_band_gap_eV": 1.69, "stable_charges": null, "transition_levels": [{"charges": "+1/-1", "above_valence_band_eV": null, "below_conduction_band_eV": null}, {"charges": "-1/-2", "above_valence_band_eV": 1.6, "below_conduction_band_eV": 0.09}]}, "structure": {"cell": {"a": 8.68, "c": 5.389}, "sites": [["Sr", "6h", 0.372, 0.0655, 0.25], ["Co", "2c", "1/3", "2/3", 0.25], ["C", "6h", 0.1492, 0.6957, 0.25], ["N", "6h", 0.0236, 0.7248, 0.25]], "relaxed_in": "r²SCAN", "starting_structure": "a calculated one from the Materials Project"}, "ground_state": {"method": "r²SCAN", "program": "our DFT code", "energy_above_hull_meV_per_atom": 0, "magnetic_order": "none"}, "notes_on_the_results": {"notes": ["VASP then ran HSE06 on five of the defect's structures and on the perfect cell, with the atoms held. Those are the states that were stable in r²SCAN or might become so, and the hybrid hasn't tested any other charge. The valence-band top is the perfect cell's highest level, moved by r²SCAN's step from its k-point to the true top, and the gap of 1.7 eV is HSE06's by our DFT code.", "At a charge of 0 it was run only without spin, between two states that have spin. So a lower state there may have been missed, and the level that skips it isn't settled.", "As the Fermi level rises through the gap, the defect's charge seems to go from +1 to −1, then −2. (+1/−1) isn't settled, and came out 0.73 eV above the valence-band top and 0.96 eV below the conduction-band bottom. It takes more than one electron at once (negative U), and there the charge 0 lies 0.13 eV higher. (−1/−2) lies 1.60 eV above the valence-band top and 0.09 eV below the conduction-band bottom.", "Counting from the valence-band top, the study from r²SCAN's energies, in the same gap, has (+1/0) at 0.48 eV; (0/−1) at 0.84 eV; (−1/−2) at 1.52 eV.", "At a charge of −1, with one unpaired electron and 76% of the atoms' spin on one Co, its nearest N (at first 1.24 Å away) moves about 0.7 Å inwards. At a charge of +1, with one unpaired electron and 72% of the atoms' spin on one Co, its nearest N (at first 1.24 Å away) moves about 0.9 Å inwards. At a charge of −2, its nearest N (at first 1.24 Å away) moves about 0.55 Å inwards.", "At a charge of +1, HSE06 leaves a force of 1.1 eV/Å, net of any in the perfect cell, on an atom, so that state might gain up to some tenths of an eV by relaxing.", "That near the conduction-band bottom, and at so high a charge, (−1/−2) may not lie in the gap at all, given the error of the correction for the cell's size.", "In r²SCAN another spin lay about as low at a charge of 0. The hybrid wasn't run with that spin, so such a charge may be more stable than it seems here."], "on_the_method": {"known_error": "This sort of defect wasn't checked systematically, but donors' levels deeper than 0.1 eV were 0.3 eV from measured ones on average, and anion vacancies' 0.5 eV."}}, "run_times": {"this_property": ["Our DFT code, r²SCAN single point (20 atoms, 45 k-points): 8 s on 4 vCPUs (Intel Xeon 6975P-C).", "Our DFT code, HSE06 single point with band energies (20 atoms, 45 k-points, bands at 1 k-point): 74 s on 16 vCPUs (AMD EPYC).", "Our DFT code, r²SCAN single point with band energies (20 atoms, 96 k-points, bands at 4 k-points): 18 s on 4 vCPUs (AMD EPYC).", "Our DFT code, r²SCAN DFPT Γ-point phonons, permittivity and Born charges with their ground state (20 atoms, 45 k-points, further k-points of its own for the field's response): 50 s on 16 vCPUs (AMD EPYC).", "pydefect, finite-size charge corrections, 16 runs: 2 to 3 s each on 4 vCPUs (AMD EPYC), summing to 36 s.", "Its runs, timed or not, include those on the perfect crystal, and the semilocal search for the defect's structures."]}}